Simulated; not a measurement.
{"step": "Si(CH3)3* → Si(CH3)2* + CH3*", "face": "Mo(110)", "about": "Part of a network of reactions for the thermal atomic layer deposition of Mo on itself. The slab was cut from the crystal at rev-vdW-DF2's lattice (a = 3.149 Å), and is 6.7 Å thick, with its lowest 50% of atoms held. In rev-vdW-DF2's tests of this slab with Cl, CO and an adatom, a finer k-mesh than the energies' moved an energy of adsorption by up to 0.03 eV (1.5%), a wider cell (where the site was the same) by 0.02 eV (0.8%), and more held layers by 0.02 eV (0.9%), where the percentages are of those energies' mean size. ", "method": "Plane-wave PAW DFT in our DFT code. rev-vdW-DF2 made the structures and vibrations, from starts that learned potentials proposed, and r²SCAN+rVV10, optB88-vdW and RPBE are single points on those structures. optB88-vdW is close kin to rev-vdW-DF2, so their agreement shows little, and RPBE has no dispersion, so it binds large fragments too weakly. A star marks what is adsorbed. Each fragment is alone in its cell on a clean face, where a film that grows is crowded and rough. Energies are electronic, with no zero-point energy unless they say so. The slab is Mo64, with its lowest 32 atoms held, in a cell of 1.12 nm² by 25 Å, with a dipole correction. Its k-mesh is 2×2 shifted for structures and 3×3 for energies, which are extrapolated from a Gaussian smearing of 0.2 eV. Each energy had a search for lower electronic states. rev-vdW-DF2's also tested for a magnet, and the other methods have spin only where it found one. Wavenumbers are with the slab held still, so by the reduced mass the stretch of a bond to one of its atoms is too low, by up to about half where that atom is much the lighter. Reactants and products are each at their lowest found, and apart, from runs that aren't among those timed here. Atoms count as bonded within 1.22 times the sum of their covalent radii plus 0.1 Å, and hollows of different stacking aren't told apart.", "search": "The learned potential PET-MAD began 18 scans and 40 guesses with the bonds half made, and refined the lowest, which it also tried at 24 other places. Another learned potential climbed from 32 copies of the lowest tops. DFT tried 4 of the lowest paths, and a lower one may exist. Moves between sites and conformers are taken to be faster than the step. One calculator jumped between all these structures, which is the likely cause of any warning on its trajectory's energy.", "known_errors": ["Against 15 barriers of small molecules on Ru, Rh, Ir and NiAl, derived from measurements (three are those of functionals that match molecular beams, one of them RPBE), the mean absolute error was 0.41 eV (46% of the mean size) in rev-vdW-DF2, 0.50 (55%) in r²SCAN+rVV10, 0.35 (39%) in optB88-vdW and 0.16 (18%) in RPBE. On average rev-vdW-DF2 put the 7 from the gas 0.56 eV (77%) too low, the 5 splittings on the surface 0.29 eV (31%) too low and the 3 recombinations 0.28 eV (22%) too high. In rev-vdW-DF2, 29 differences between them of over 0.2 eV (0.87 on average) were 58% off, and 86% had the right sign. So rev-vdW-DF2 missed our pass mark (0.2 eV and 25%, with differences under 50% off and 85% right in sign). RPBE met it. Trends between faces are barely tested. No measured case had a halogen, a precursor or a large ligand, or was on Mo or a silicide.", "A random 162 steps were searched again on PET-MAD alone, about three times as hard and from another seed. In rev-vdW-DF2 its top was over 0.1 eV lower (about 14% of a typical barrier) in 24, and that much higher in 11. Only 10 of the lower ones were converged saddles that lead to the products, and those were at most 0.5 eV lower.", "As a test of the program alone, VASP made r²SCAN+rVV10 single points on the same structures for 1099 steps of smaller fragments without spin. Its barriers differed from our DFT code's by a mean 0.004 eV (0.6% of their mean size), and by at most 0.03."], "outcome": "The top is a saddle that was converged on DFT's forces, with a negative curvature along its mode. DFT relaxations from its two sides gave the structures before and after it. Those could stop at 0.05 eV/Å, so either may be a shelf and no true minimum.", "top_above_the_reactants_eV": {"rev-vdW-DF2": 0.49, "r²SCAN+rVV10": 0.5, "optB88-vdW": 0.55, "RPBE": 0.61, "range": "0.12 eV, 22% of their mean size (0.06 eV without RPBE)"}, "reaction_energy_eV": {"rev-vdW-DF2": -0.39, "r²SCAN+rVV10": -0.43, "optB88-vdW": -0.31, "RPBE": -0.32, "range": "0.12 eV, 33% of their mean size (0.12 eV without RPBE)", "signs": "agree"}, "rates": {"about": "By transition-state theory, at kT/h over the highest in free energy of the top and the two sides, with no tunnelling, diffusion or count of equivalent paths. Where two fragments meet, a constant is per site, and is to be multiplied by both coverages. The adsorbate's atoms vibrate harmonically on a rigid slab, with imaginary modes and those under 50 cm⁻¹ raised to that, which understates the entropy of what is loosely bound.", "°C": [200, 300, 400], "forward": {"rev-vdW-DF2_zero_point_change_to_the_top_eV": -0.06, "rev-vdW-DF2_prefactor_over_the_top_at_300_°C_per_s": "3.7e+12", "log10_rate_constant_per_s": {"rev-vdW-DF2": [7.9, 8.8, 9.4], "r²SCAN+rVV10": [7.8, 8.7, 9.3], "optB88-vdW": [7.3, 8.3, 8.9], "RPBE": [6.7, 7.7, 8.5], "range": [1.2, 1.1, 0.9], "range_without_RPBE": [0.6, 0.5, 0.5]}}, "backward": {"rev-vdW-DF2_zero_point_change_to_the_top_eV": 0.01, "rev-vdW-DF2_prefactor_over_the_top_at_300_°C_per_s": "2.1e+12", "log10_rate_constant_per_s": {"rev-vdW-DF2": [2.9, 4.5, 5.7], "r²SCAN+rVV10": [2.3, 4.0, 5.3], "optB88-vdW": [3.1, 4.7, 5.8], "RPBE": [2.3, 4.1, 5.3], "range": [0.8, 0.7, 0.5], "range_without_RPBE": [0.8, 0.7, 0.5]}}}, "in_rev-vdW-DF2": {"apart": {"Si(CH3)3*": "C to 1 Mo (×2); H to 1 Mo (×2); Si to 3 Mo", "CH3*": "C to 3 Mo", "Si(CH3)2*": "Si to 4 Mo; C to 1 Mo"}, "along_the_path": {"before": {"eV_against_the_top_on_the_structures_mesh": -0.45, "parting_Si5–C10_Å": 1.93, "bonded": "C to 1 Mo (×2); H to 1 Mo (×2); Si to 3 Mo"}, "top": {"eV_against_the_top_on_the_structures_mesh": 0.0, "parting_Si5–C10_Å": 2.3, "bonded": "C to 1 Mo; Si to 3 Mo; C to 2 Mo; H to 1 Mo"}, "after": {"eV_against_the_top_on_the_structures_mesh": -0.42, "parting_Si5–C10_Å": 3.24, "bonded": "C to 1 Mo; Si to 3 Mo; C to 3 Mo; H to 1 Mo"}}, "at_the_top": {"bonds_to_the_slab_Å": {"C1–Mo(s)": [2.69], "Si5–Mo(s)": [2.58, 2.6, 2.74], "C10–Mo(s)": [2.38, 2.63], "H13–Mo(s)": [2.12]}, "own_bonds_Å": {"C1–Si5": 1.92, "Si5–C6": 1.9, "Si5–C10": 2.3}, "bader_charge_e": -0.5, "bader_charges_e": {"C1": -0.74, "Si5": 1.41, "C6": -0.7, "C10": -0.54}, "work_function_eV": {"clean": 4.84, "with_it": 4.09}, "d_band_centre_of_the_bonded_atoms_when_clean_eV": -0.21, "largest_move_of_a_slab_atom_Å": 0.08, "wavenumbers_cm-1": "222i 76 98 114 141 163 201 215 234 274 312 328 373 545 603 652 691 722 725 753 822 1166 1218 1282 1304 1329 1391 1402 1404 1442 2517 2605 2696 2864 2927 2940 3003 3005 3023", "structure_Å": "C1 0.00 0.00 2.73; H2 0.77 0.45 2.05; H3 0.56 -0.75 3.31; H4 -0.29 0.83 3.40; Si5 -1.65 -0.74 2.08; C6 -2.72 -0.80 3.65; H7 -2.13 -1.05 4.55; H8 -3.53 -1.52 3.53; H9 -3.17 0.19 3.80; C10 -0.79 -2.88 2.06; H11 -0.94 -2.59 3.12; H12 -1.17 -3.93 2.12; H13 0.34 -2.93 2.03; Mo(s) -0.11 0.27 0.06; Mo(s) -2.88 0.24 0.03; Mo(s) -1.94 -2.33 0.05; Mo(s) 0.80 -2.41 0.02"}}, "run_times": ["a search for a fragment's poses with the learned potential PET-MAD (77 atoms): 479 s on 16 vCPUs (Intel Xeon).", "a search for a step's saddles with the learned potential PET-MAD (77 atoms): 670 s on 16 vCPUs (Intel Xeon).", "rev-vdW-DF2 search for a saddle and its ends in our DFT code, with the learned potential PET-MAD choosing the steps, 2 runs (77 atoms): 363 to 897 s each on 16 vCPUs (AMD EPYC).", "rev-vdW-DF2 relaxation of a slab in our DFT code (64 atoms): 29 s on 16 vCPUs (AMD EPYC).", "rev-vdW-DF2 single point on a slab in our DFT code, with a search for lower electronic states, 3 runs (64 to 77 atoms): 20 to 296 s each on 16 vCPUs (AMD EPYC).", "r²SCAN+rVV10 single point on a slab in our DFT code, with a search for lower electronic states, 2 runs (64 to 77 atoms): 166 to 606 s each on 16 vCPUs (AMD EPYC, Intel Xeon).", "optB88-vdW single point on a slab in our DFT code, with a search for lower electronic states, 2 runs (64 to 77 atoms): 41 to 72 s each on 16 vCPUs (AMD EPYC).", "RPBE single point on a slab in our DFT code, with a search for lower electronic states, 2 runs (64 to 77 atoms): 45 to 137 s each on 16 vCPUs (AMD EPYC, Intel Xeon).", "searches for saddles and their ends with a learned potential, and not DFT (77 atoms): 5 s on one shared H100.", "rev-vdW-DF2 force constants of an adsorbate by finite differences in our DFT code, 3 runs (77 atoms): 406 to 641 s each on 16 vCPUs (AMD EPYC, Intel Xeon)."]}